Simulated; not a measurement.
{"formula": "LiEu2(CN2)Br3", "space_group": "Fd-3m", "property": "phonon spectrum", "method": {"name": "harmonic phonons by finite displacements in r²SCAN", "program": "The DFT code for the forces and phonopy 4.13 for the interpolation, with our own scripts for the force constants and sums", "known_error": "In our tests of r²SCAN on magnetic insulators, mostly with a U, the highest optical frequency at Γ, without any longitudinal shift, was typically 1% from the measured one and at worst 35% (17 crystals), and the entropy, which lacks the spins' part, up to 22% too low (4)."}, "notes": ["The force constants are from frozen waves at 2 distinct wavevectors, on a superlattice that is at least 14 Å across.", "The LO–TO splitting is from Born charges and ε∞ found by perturbation theory with PBEsol+U, on the crystal as relaxed in PBEsol+U, with a U of 8.8 eV on Eu, so the longitudinal modes and the highest frequency are less sure than the rest.", "The sums over the modes are given whether or not the crystal survives to each temperature, and leave out anharmonicity, thermal expansion and the spins' part.", "An instability between the calculated wavevectors could be missed, as could a weak one to a uniform strain.", "The Debye temperature is that of a Debye spectrum with the same mean frequency, and can lie far from the usual one, which rests on the sound waves.", "The dispersion's lines are in the reciprocal axes of the conventional cell, and run from Γ up to the wave that doubles the primitive cell. A point with * is interpolated, which is least sure for the lowest branches, and can make a real mode imaginary. At ζ = 0 the longitudinal modes have their shift for that direction. Only the lowest and the highest modes are listed, and … stands for the rest.", "The remaining notes are on the crystal's structure and ground state.", "r²SCAN can make the volume of a compound of divalent Eu 5% too small.", "r²SCAN puts europium's filled 4f states too high, so the real gap may be much wider than r²SCAN's.", "r²SCAN can choose the wrong magnetic order, or give one to a crystal that really has none."], "structure": {"origin_choice": 2, "cell": {"a": 14.504}, "sites": [["Li", "16c", 0, 0, 0], ["Eu", "32e", 0.2781, 0.2781, 0.2781], ["C", "16d", 0.5, 0.5, 0.5], ["N", "32e", 0.4512, 0.4512, 0.4512], ["Br", "48f", 0.3224, 0.125, 0.125]], "relaxed_in": "r²SCAN", "starting_structure": "a calculated one from the Materials Project"}, "values": {"has_imaginary_modes": false, "highest_frequency_cm-1": 2125, "optical_frequencies_at_gamma_cm-1": [38, 38, 38, 43, 43, 43, 49, 49, 56, 56, 56, 58, 58, 63, 63, 63, 65, 65, 65, 66, 66, 66, 80, 80, 80, 80, 80, 85, 86, 86, 86, 87, 87, 92, 92, 92, 94, 102, 102, 102, 102, 102, 102, 111, 111, 111, 114, 114, 114, 115, 122, 122, 122, 124, 124, 124, 139, 158, 158, 158, 176, 176, 176, 205, 220, 220, 220, 230, 230, 230, 238, 238, 238, 253, 253, 258, 258, 270, 270, 270, 285, 285, 285, 288, 292, 292, 314, 314, 314, 645, 645, 645, 647, 647, 650, 650, 650, 1303, 1303, 1303, 1309, 2063, 2063, 2063, 2125], "frequencies_at_zone_boundary_cm-1": {"X": [29, 29, 35, 35, 45, 45, 46, 46, 49, 49, 51, 51, 56, 56, 62, 62, 63, 63, 66, 66, 69, 69, 72, 72, 73, 73, 74, 74, 75, 75, 80, 80, 88, 88, 90, 90, 94, 94, 95, 95, 100, 100, 102, 102, 104, 104, 106, 106, 106, 106, 108, 108, 118, 118, 120, 120, 124, 124, 135, 135, 162, 162, 193, 193, 199, 199, 210, 210, 217, 217, 226, 226, 239, 239, 243, 243, 245, 245, 255, 255, 268, 268, 270, 270, 285, 285, 301, 301, 308, 308, 314, 314, 646, 646, 646, 646, 650, 650, 650, 650, 1303, 1303, 1306, 1306, 2061, 2061, 2104, 2104]}, "dispersion_cm-1": {"(ζ, 0, 0)": {"ζ = 0": [0, 0, 0, 38, 38, 38, 43, 43, 43, 49, 49, 56, 56, 58, 58, 63, 63, 63, 65, 65, 65, 66, 66, 66, 69, 80, 80, 80, 80, 80, 85, 86, 86, 86, "…", 1303, 1303, 1303, 1309, 2063, 2063, 2082, 2125], "ζ = 1/2*": [17, 17, 38, 38, 40, 44, 46, 46, 46, 48, 52, 52, 53, 57, 59, 59, 62, 62, 66, 66, 67, 67, "…", 1303, 1308, 2062, 2062, 2088, 2120], "ζ = 1": [29, 29, 35, 35, 45, 45, 46, 46, 49, 49, 51, 51, 56, 56, 62, 62, 63, 63, 66, 66, 69, 69, 72, 72, 73, 73, 74, 74, 75, 75, "…", 650, 650, 1303, 1303, 1306, 1306, 2061, 2061, 2104, 2104]}, "(ζ, ζ, 0)": {"ζ = 0": [0, 0, 0, 38, 38, 38, 43, 43, 43, 49, 49, 56, 56, 58, 58, 63, 63, 63, 65, 65, 65, 66, 66, 66, 69, 80, 80, 80, 80, 80, 85, 86, 86, 86, "…", 1303, 1303, 1303, 1309, 2063, 2063, 2082, 2125], "ζ = 1/2*": [25, 29, 40, 41, 45, 45, 46, 46, 48, 48, 49, 53, 53, 59, 59, "…", 1307, 2061, 2062, 2092, 2116], "ζ = 1": [29, 29, 35, 35, 45, 45, 46, 46, 49, 49, 51, 51, 56, 56, 62, 62, 63, 63, 66, 66, 69, 69, 72, 72, 73, 73, 74, 74, 75, 75, "…", 650, 650, 1303, 1303, 1306, 1306, 2061, 2061, 2104, 2104]}, "(ζ, ζ, ζ)": {"ζ = 0": [0, 0, 0, 38, 38, 38, 43, 43, 43, 49, 49, 56, 56, 58, 58, 63, 63, 63, 65, 65, 65, 66, 66, 66, 69, 80, 80, 80, 80, 80, 85, 86, 86, 86, "…", 1303, 1303, 1303, 1309, 2063, 2063, 2082, 2125], "ζ = 1/4*": [18, 18, 33, 38, 42, 42, 44, 45, 45, 49, 49, 52, 52, 61, 61, 61, 63, 63, 64, 64, 64, 66, 67, 67, "…", 1304, 1308, 2062, 2062, 2086, 2122], "ζ = 1/2*": [29, 29, 38, 41, 41, 45, 47, 47, 50, 50, 53, 55, 55, 57, 57, 58, 63, 64, 64, 66, 66, 68, 68, 69, "…", 1305, 1307, 2062, 2062, 2090, 2117]}}, "density_of_states": {"bin_width_cm-1": 200, "percent_of_modes": [61, 25, 0, 7, 0, 0, 4, 0, 0, 0, 4]}, "mean_frequency_cm-1": 291, "mean_frequency_by_element_cm-1": {"Li": 201, "Eu": 85, "C": 852, "N": 570, "Br": 86}, "debye_temperature_of_the_mean_frequency_K": 559, "widest_gap_cm-1": 752, "branch_groups": [{"branches": 60, "range_cm-1": [0, 139], "kinetic_energy_percent": {"Br": 59, "Eu": 38}}, {"branches": 2, "range_cm-1": [158, 168], "kinetic_energy_percent": {"Li": 96}}, {"branches": 30, "range_cm-1": [174, 315], "kinetic_energy_percent": {"N": 51, "Li": 32, "C": 13}}, {"branches": 8, "range_cm-1": [645, 654], "kinetic_energy_percent": {"C": 65, "N": 35}}, {"branches": 4, "range_cm-1": [1302, 1309], "kinetic_energy_percent": {"N": 100}}, {"branches": 2, "range_cm-1": [2061, 2063], "kinetic_energy_percent": {"C": 71, "N": 29}}, {"branches": 2, "range_cm-1": [2082, 2125], "kinetic_energy_percent": {"C": 70, "N": 30}}], "zero_point_energy_meV_per_atom": 54.2, "vibrational_free_energy_meV_per_atom": {"50 K": 53, "100 K": 48, "200 K": 26, "298 K": -6, "600 K": -142, "1000 K": -378}, "vibrational_entropy_J_per_K_mol_atoms": {"50 K": 6.1, "100 K": 14.7, "200 K": 26.8, "298 K": 35.0, "600 K": 50.5, "1000 K": 62.5}, "isochoric_heat_capacity_J_per_K_mol_atoms": {"50 K": 9.4, "100 K": 15.2, "200 K": 19.5, "298 K": 21.2, "600 K": 23.1, "1000 K": 24.0}, "isochoric_specific_heat_at_298_K_J_per_g_K": 0.323, "mean_on_site_force_constant_N_per_m": {"Li": 17, "Eu": 86, "C": 867, "N": 489, "Br": 39}, "rms_displacement_along_one_axis_at_298_K_Å": {"Li": 0.19, "Eu": 0.121, "C": 0.106, "N": 0.12, "Br": 0.14}, "rms_displacement_along_one_axis_at_0_K_Å": {"Li": 0.114, "Eu": 0.041, "C": 0.058, "N": 0.063, "Br": 0.053}}, "ground_state": {"method": "r²SCAN", "program": "dft", "energy_above_hull_meV_per_atom": 0, "magnetic_order": "ferromagnetic"}, "notes_on_the_results": {"notes": ["The optical frequencies at Γ are without the shift of the longitudinal modes, which takes none above the highest.", "The zone's boundary is listed only where a wave doubles the cell. The softest mode there has 58% of its kinetic energy on Eu and 35% on Br, and moves the atoms mostly across the wavevector.", "The forces are those of its calculated ferromagnetic order at 0 K."]}, "run_times": {"this_property": ["r²SCAN single point, 20 runs (spin-polarised): from 29 s (36 atoms, 4×4×4 k-mesh) to 4.9 min (72 atoms, 32 k-points) on 16 vCPUs (AMD EPYC), summing to 59 min.", "PBEsol+U single point (36 atoms, 16 k-points, spin-polarised): 26 s on 4 vCPUs (AMD EPYC).", "PBEsol+U single point (36 atoms, 4×4×4 k-mesh, spin-polarised): 19 s on 16 vCPUs (AMD EPYC).", "PBEsol+U relaxation (36 atoms, 16 k-points, spin-polarised, 5 steps): 26 s on 16 vCPUs (AMD EPYC).", "PBEsol+U single point with band energies, 2 runs (36 atoms, 4×4×4 k-mesh, bands at 8 k-points, spin-polarised): 19 to 24 s each on 16 vCPUs (AMD EPYC).", "PBEsol+U DFPT permittivity and Born charges with their ground state (36 atoms, 16 k-points, further k-points of its own for the field's response, spin-polarised): 50 s on 16 vCPUs (AMD EPYC).", "phonopy, phonon spectrum and thermal properties from given force constants (36 atoms): 8 s on 4 vCPUs (Intel Xeon).", "phonopy, phonon density of states from given force constants (36 atoms): 2 s on 4 vCPUs (Intel Xeon).", "phonopy, phonon dispersion from given force constants (36 atoms): 2 s on 4 vCPUs (Intel Xeon).", "Together these used 16 vCPU-hours."]}}